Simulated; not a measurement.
{"formula": "C10H6Br2Cl2CuI2N2", "space_group": "C2/c", "property": "magnetic ground state among collinear orders", "method": {"name": "r²SCAN+rVV10", "program": "dft", "known_error": "On insulators without a U in our tests, it told rightly whether a magnet has a net moment or is an antiferromagnet in 124 of 135, missed measured ordered moments by 0.4 μB on average, and gave an order to 9 of 22 that really have none. Its competing phases and elements may have used any of our builds. Put on one zero, their energies agreed within 0.13 meV per atom in nine of ten, but about one magnetic run in fifty ended in another state."}, "notes": ["The moments are spins alone, and a site's is that within a sphere whose radius is about 0.4 of its atom's shortest bond.", "The values with spin–orbit coupling rest on a further run, with no atom moved and the spins started along c. All the others leave it out.", "Without a U, the gap in r²SCAN+rVV10 of a compound with moments on an open d shell can be several times too narrow."], "caution": "Some of these results are doubtful; see the notes after them.", "structure": {"cell": {"a": 8.304, "b": 13.065, "c": 14.657, "beta": 90.04}, "sites": [["Cu", "4e", 0, 0.2153, 0.25], ["C", "8f", -0.0005, 0.2598, 0.5728], ["C", "8f", 0.0572, 0.3212, 0.4234], ["C", "8f", 0.0633, 0.3351, 0.517], ["C", "8f", 0.0701, 0.1745, 0.9678], ["C", "8f", 0.0773, 0.1679, 0.0619], ["N", "8f", 0.0125, 0.2403, 0.1159], ["H", "8f", 0.0055, 0.2682, 0.6461], ["H", "8f", 0.1188, 0.4028, 0.5455], ["H", "8f", 0.1349, 0.1048, 0.0968], ["I", "8f", 0.1531, 0.0539, 0.8868], ["Br", "8f", 0.1482, 0.421, 0.3466], ["Cl", "8f", 0.2507, 0.1491, 0.2599]], "relaxed_in": "r²SCAN+rVV10", "starting_structure": "a measured one from the Crystallography Open Database"}, "values": {"magnetic_order": "ferromagnetic", "kind_of_order_is_decided_in_this_method": false, "net_moment_μB_per_formula_unit": 1.0, "magnetisation_T": 0.029, "site_moments_μB": {"Cu": 0.59, "N": 0.05, "Cl": 0.08}, "with_spin_orbit": {"sizes_of_spin_moments_μB": {"Cu": 0.59}, "net_spin_moment_μB_per_formula_unit": 1.0}, "without_it_on_the_same_k_points": {"sizes_of_spin_moments_μB": {"Cu": 0.59}, "net_spin_moment_μB_per_formula_unit": 1.0}, "list_of_orders": [{"order": "spins opposed in half of the Cu–Cu pairs at 7.74 Å and none at 8.47 Å", "energy_meV_per_magnetic_atom": -0.6}, {"order": "spins opposed in half of the Cu–Cu pairs at 7.74 Å and half at 8.47 Å", "energy_meV_per_magnetic_atom": -0.5}, {"order": "spins opposed in half of the Cu–Cu pairs at 7.74 Å and all at 8.47 Å", "energy_meV_per_magnetic_atom": -0.5}, {"order": "spins opposed in all of the Cu–Cu pairs at 7.74 Å and half at 8.47 Å", "energy_meV_per_magnetic_atom": -0.2}, {"order": "parallel spins", "energy_meV_per_magnetic_atom": 0}]}, "ground_state": {"method": "r²SCAN+rVV10", "program": "dft", "energy_above_hull_meV_per_atom": 307}, "notes_on_the_results": {"notes": ["By their coarse meshes of k-points, the list's energies can be several meV off.", "The magnetic order is undecided, since the lowest states are too close to rank with confidence. One of them has opposed spins and no net moment, and the values are for another. The spins lie 7.7 Å or more apart and hardly couple, so they would be paramagnetic at all but the lowest temperatures.", "No state is clearly lower than this one, of those found from ten collinear starts. The list's distances and energies, per Cu, are from rougher runs with fewer k-points, on the structure relaxed from parallel spins. With the full k-points, and relaxed only where that promised a gain, the best other state lies 0.6 meV per Cu lower. That is so slight that parallel spins are shown by convention. The gap depends on the order: in r²SCAN+rVV10 and on the same k-points, another state, with opposed spins and no net moment, has a gap that is 0.08 eV wider. The list leaves out further states, from −0.2 up."]}}